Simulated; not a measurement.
{"film": "amorphous In–Ga–Zn oxide (In:Ga:Zn = 1:1:2)", "defect": "one H in an oxygen vacancy", "method": "Plane-wave PAW DFT in VASP 6.6.1, with the potentials In_d, Ga_d_GW, Zn, O and H, at 450 eV, in a periodic amorphous cell of about 72 metal atoms, made self-consistent at the one k-point (¼, ¼, ¼). Each run begins with a rough one in PBEsol, which in a charged cell gives a BRMIX warning, as it starts from neutral atoms. Every run is a single point at a structure that r²SCAN relaxed in our DFT code, in a cell that a learned potential had quenched. A defect's structure is a minimum from a search about one site. It needn't be the lowest there, nor its charge the stable one. The cell has one defect for about 100 O, and a uniform background cancels any charge. Its O are matched to the perfect film's by the least movement, which also names any vacant site, and a distance from the defect is from the nearest of that site and its H. r²SCAN and LAK are meta-GGAs, and HSE06 is a screened hybrid. A quadrupole coupling, as NMR sees it, is C_Q = eQV_zz/h, where V_zz is the largest principal value in size of the electric field gradient at the nucleus, with the atoms at rest and no spin. η is that tensor's asymmetry, from 0 to 1, and near 1 the sign of C_Q means little. Q is 2.85783 for ²H, −25.58 for ¹⁷O, 772 for ¹¹⁵In, 107 for ⁷¹Ga and 122 for ⁶⁷Zn, in mb (Pyykkö, Mol. Phys. 116, 1328, 2018), the last good to 8%. The cores are frozen, so their polarisation is left out. The atoms described are any H, any hydroxyl's O, the nearest metal to any H on metal and, where electrons are trapped, the nearby metal or pair of metals whose spheres gain most s electrons in r²SCAN. Beside an H, those must also match the metals that hold the electrons in our DFT code. If that leaves no O or no metal, the most changed one is added, which is that within 4 Å whose 1s level the defect moves most, up or down. In, Ga and Zn count as bonded to O within 2.65, 2.35 and 2.5 Å, and to H within 2.45, 2.2 and 2.25, and H to O within 1.3.", "film's_making": "The film is modelled by 8 cubic, periodic and stoichiometric cells of 162 atoms, with no surface and no hydrogen of their own. A learned potential cooled each from a melt, at 30 K/ps from 1,900 to 700 K, at no pressure. Most compositions were cooled more slowly, but those like this one then tend to crystallise. r²SCAN relaxed the cells to zero pressure, though a cube keeps a shear stress of about 1 GPa, and aged them: it put a vacancy (neutral, and +2) or a proton at each O, or a hydride beside each metal atom, relaxed, undid that and relaxed again, and kept any form that was over 0.04 eV lower with no O–O or metal–metal bond. A wider search can still find lower ones. A sputtered or ALD film isn't made so, and its structure may differ.", "known_errors": "Against PySCF's r²SCAN with all electrons in 11 small molecules, the gradients at In, Ga and Zn were on average 10 to 12% too small with the usual potentials, and 2 to 4% with semicore ones, which free the next s and p shells. With either they were about 4% too small at O, and 3% too large at H. In four cells of amorphous InGaZnO₄, semicore potentials raised In's by 10%, Ga's by 9% and Zn's by 4%. No value here is corrected for that. In five defects' cells with the usual potentials, a cutoff of 600 eV or four k-points moved an element's in r²SCAN by under 1% on average. No larger cell was tried, and no second code has repeated a film.", "lab_check": "Against seven measured couplings of Zn, Ga and O in crystalline oxides and hydroxides, r²SCAN's median miss was 20%, which misses our bar of 15%, LAK's 20% and HSE06's 18%. r²SCAN's were 20 to 26% too small at three Ga, 43% at the one Zn, and up to 17% too large at three O. With semicore potentials, which we tried afterwards, its median miss was 18%. We found none at In or H, or in a film.", "series": "Quadrupole couplings: single H atoms in oxygen vacancies in amorphous In–Ga–Zn oxide (In:Ga:Zn = 1:1:2)", "cell": {"name": "cell 1, site 132, from a later search", "atoms_with_no_defect": "In18 Ga18 Zn36 O90", "side_Å": 12.81, "film's_density_g/cm³": 5.67}, "charge": "−1", "hydrogen_is": "H on metal", "metals_about_the_vacant_site_in_the_perfect_film": "Ga2Zn", "atoms_within_4_Å_of_the_defect_or_described_below,_by_their_numbers_in_this_cell,_xyz_in_Å": "the vacant site: 1.43 1.07 1.18; H 161: 0.00 0.00 0.00; Ga 18: 1.73 2.37 0.79; Ga 22: 2.28 -0.05 0.95; Zn 64: -0.52 0.41 1.50; Zn 51: -0.69 1.25 -1.06; O 101: 1.47 -1.70 0.95; O 74: -1.82 1.64 0.61; O 95: -0.10 1.09 3.27; O 77: -0.06 0.24 -2.60; O 151: 3.04 -0.29 2.75; O 123: 0.43 3.05 -0.48; O 84: -1.06 -2.37 -1.00; O 113: 1.59 3.71 2.06; O 102: -2.08 -0.90 1.72; O 158: 2.93 -0.31 -0.90; O 141: 3.30 2.91 -0.11; In 14: 1.99 0.76 4.18; Ga 32: -2.39 -1.92 0.15; In 16: 0.99 -2.94 -0.64; Zn 49: 1.82 -0.23 -2.67; Zn 41: -0.78 -1.67 -2.80; Zn 63: 4.13 1.25 -0.92; In 3: 0.08 3.39 3.47; O 127: 4.98 1.08 0.85; O 133: 1.23 -2.22 -2.67; O 94: -2.39 1.64 -2.29; Zn 68: -1.31 3.53 0.43; In 10: -3.56 0.71 1.26; Zn 40: 1.09 -2.87 2.39; O 111: -3.80 -0.91 -0.52; O 147: 1.62 2.67 4.80", "about_this_form": ["Its H is bonded as at charge +1, and metals nearby trap the two further electrons. Except in Ga-rich films with no In, such forms nearly always lie over their site's form at +1 in HSE06, even with the Fermi level at the conduction edge."], "nuclei": [{"nucleus": "²H of atom 161", "is": "an H on metal", "neighbours_(and_how_many_O_each_metal_has)": "Zn at 1.64 Å (3 O), Zn at 1.78 Å (4 O); nearest O at 2.44 and 2.52 Å", "C_Q_MHz": {"r²SCAN": 0.039, "LAK": 0.041, "HSE06": 0.041}, "η": {"r²SCAN": 0.91, "LAK": 0.9, "HSE06": 0.91}}, {"nucleus": "¹⁷O of atom 74", "is": "the most changed O within 4 Å", "neighbours_(and_how_many_O_each_metal_has)": "Zn at 1.96 Å (4 O), Zn at 1.99 Å (3 O), Zn at 2.05 Å (4 O), In at 2.08 Å (6 O)", "from_the_defect_Å": 2.52, "in_the_perfect_film": "Zn at 1.85 Å (3 O), Zn at 2.01 Å (4 O), Zn at 2.02 Å (4 O), In at 2.24 Å (6 O)", "moved_from_there_Å": 0.37, "in_the_perfect_film_in_r²SCAN": {"C_Q_MHz": -2.38, "η": 0.94}, "C_Q_MHz": {"r²SCAN": -3.39, "LAK": -3.17, "HSE06": -3.57}, "η": {"r²SCAN": 0.21, "LAK": 0.2, "HSE06": 0.23}}, {"nucleus": "⁶⁷Zn of atom 64", "is": "the nearest metal to an H on metal", "neighbours": "O at 1.94, 1.99 and 2.04 Å; H at 1.64 Å; nearest metal Zn at 2.70 Å", "from_the_defect_Å": 1.64, "in_the_perfect_film": "O at 1.94, 1.96, 2.01 and 2.02 Å; nearest metal Zn at 2.98 Å", "moved_from_there_Å": 0.28, "in_the_perfect_film_in_r²SCAN": {"C_Q_MHz": 22.1, "η": 0.66}, "C_Q_MHz": {"r²SCAN": -21.8, "LAK": -22.4, "HSE06": -23.2}, "η": {"r²SCAN": 0.48, "LAK": 0.47, "HSE06": 0.47}}, {"nucleus": "⁷¹Ga of atom 22", "is": "a metal with a share of the trapped electrons", "neighbours": "O at 1.84, 1.98 and 1.98 Å; nearest metal Ga at 2.48 Å", "from_the_defect_Å": 1.42, "in_the_perfect_film": "O at 1.85, 1.88, 1.95, 1.96 and 2.01 Å; nearest metal Zn at 2.80 Å", "moved_from_there_Å": 0.48, "s_electrons_gained_in_r²SCAN": 0.12, "in_the_perfect_film_in_r²SCAN": {"C_Q_MHz": -11.8, "η": 0.82}, "C_Q_MHz": {"r²SCAN": -32.5, "LAK": -33.7, "HSE06": -33.7}, "η": {"r²SCAN": 0.81, "LAK": 0.78, "HSE06": 0.81}}, {"nucleus": "⁷¹Ga of atom 18", "is": "a metal with a share of the trapped electrons", "neighbours": "O at 1.86, 1.89 and 1.94 Å; nearest metal Ga at 2.48 Å", "from_the_defect_Å": 1.39, "in_the_perfect_film": "O at 1.79, 1.81, 1.86 and 1.87 Å; nearest metal In at 2.81 Å", "moved_from_there_Å": 0.44, "s_electrons_gained_in_r²SCAN": 0.08, "in_the_perfect_film_in_r²SCAN": {"C_Q_MHz": 15.8, "η": 0.55}, "C_Q_MHz": {"r²SCAN": -20.1, "LAK": -21.5, "HSE06": -21.1}, "η": {"r²SCAN": 0.28, "LAK": 0.28, "HSE06": 0.28}}], "other_atoms_within_4_Å": {"columns": "the atom (and its neighbours), its distance from the defect in Å, C_Q in MHz in the perfect film in r²SCAN, the same here in r²SCAN, LAK and HSE06, and η here in r²SCAN", "rows": ["Zn 51 (4 O and 1 H, was 3 O) 1.78 46.9 -22.9 -23.2 -23.8 0.93", "O 101 (InGaZn) 2.44 3.03 5.19 4.85 5.42 0.51", "O 95 (In2Zn2) 2.58 -1.89 1.67 1.56 1.72 0.35", "O 77 (InZn3) 2.62 2.63 2.04 1.92 2.06 0.23", "O 151 (InGa2) 2.63 5.83 5.87 5.46 6.08 0.20", "O 123 (InGaZn2, was InGaZn) 2.77 4.96 2.50 2.34 2.61 0.45", "O 84 (InGaZn) 2.78 4.70 5.16 4.86 5.36 0.64", "O 113 (InGaZn) 2.79 5.40 5.25 4.85 5.51 0.18", "O 102 (InGaZn2) 2.84 2.39 -3.08 -2.97 -3.17 0.79", "O 158 (GaZn3) 2.91 2.41 2.32 2.29 2.30 0.74", "O 141 (InGaZn2) 2.93 -2.87 2.05 1.93 2.17 0.91", "In 14 (5 O) 3.07 -330 -323 -318 -341 0.73", "Ga 32 (4 O) 3.07 18.0 12.7 -12.7 13.3 0.99", "In 16 (5 O) 3.17 212 -198 -197 -207 0.93", "Zn 49 (4 O) 3.24 15.6 -16.6 -16.8 -17.2 0.83", "Zn 41 (4 O, was 5 O) 3.35 -20.1 -18.5 -18.9 -19.2 0.87", "Zn 63 (4 O) 3.43 20.3 -16.5 -16.8 -17.2 0.84", "In 3 (6 O) 3.53 173 186 184 196 0.25", "O 127 (GaZn2, was Ga2Zn) 3.57 4.76 -4.49 -4.19 -4.67 0.95", "O 133 (InZn3) 3.68 -3.15 -3.17 -3.01 -3.31 0.02", "O 94 (In2Zn2) 3.69 -2.06 -2.69 -2.57 -2.84 0.20", "Zn 68 (4 O) 3.76 -10.7 -10.7 -11.0 -11.2 0.35", "In 10 (6 O) 3.85 -228 311 308 325 0.36", "Zn 40 (4 O) 3.89 -15.4 -17.4 -17.6 -18.1 0.95", "O 111 (In2Ga2) 3.94 4.17 3.99 3.70 4.21 0.53", "O 147 (In2Zn2) 3.96 -1.90 -2.02 -1.91 -2.14 0.74"]}, "run_times": ["r²SCAN ground state, with core levels and field gradients, in VASP, 2 runs (162 atoms): 515 to 581 s each on 16 vCPUs (AMD EPYC).", "LAK ground state, with core levels and field gradients, in VASP (162 atoms): 596 s on 16 vCPUs (AMD EPYC).", "HSE06 ground state, with core levels and field gradients, in VASP (162 atoms): 3,719 s on 16 vCPUs (AMD EPYC)."]}